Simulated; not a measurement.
{"formula": "Ag2Hf(PO4)2", "space_group": "P-3", "property": "electronic permittivity and Born charges", "method": {"name": "HSE06 perturbation theory, with the ions held, on the structure from r²SCAN", "program": "dft", "known_error": "In our tests of HSE06 on 19 crystals without moments, the electronic permittivity was typically 2% from the measured one, and at worst 35% too low."}, "notes": ["The indices and the reflectance, at normal incidence, hold well below the gap and above the vibrations, and the polarisability is by Clausius and Mossotti's relation. A single permittivity is a mean over directions, and the single index and the reflectance follow from the mean electronic permittivity. The principal indices are listed lowest first, and the birefringence is their spread.", "Tensors have x along a and y in the plane of a and b, and a Born tensor is that of the atom at its site's listed position, with a row for each direction of the field. An element's sites are numbered in the structure's order.", "The structure's stability wasn't tested in HSE06.", "The values leave out spin–orbit coupling.", "The remaining notes are on the crystal's structure and ground state.", "r²SCAN puts Cu's and Ag's filled d levels too high, so such a compound's gap is typically 0.8 to 1.5 eV too narrow, and can close."], "structure": {"cell": {"a": 5.025, "c": 8.416}, "sites": [["Ag", "2d", "1/3", "2/3", 0.3482], ["Hf", "1a", 0, 0, 0], ["P", "2d", "1/3", "2/3", 0.7901], ["O", "2d", "1/3", "2/3", 0.6119], ["O", "6g", 0.0652, 0.3614, 0.8556]], "relaxed_in": "r²SCAN", "starting_structure": "a calculated one, made by putting other elements into a structure from the Materials Project or the Crystallography Open Database and relaxing it with the learned potential PET-OMat"}, "values": {"electronic_permittivity": 2.96, "refractive_index": 1.72, "principal_refractive_indices": [1.717, 1.717, 1.725], "birefringence": 0.008, "reflectance_below_the_gap": 0.07, "electronic_polarisability_Å3_per_formula_unit": 17.3, "electronic_permittivity_tensor": [[2.95, 0, 0], [0, 2.95, 0], [0, 0, 2.97]], "born_charges_e": [{"site": "Ag", "mean": 1.39, "tensor": [[1.21, -0.01, 0], [0.01, 1.21, 0], [0, 0, 1.75]]}, {"site": "Hf", "mean": 5.34, "tensor": [[5.53, 0.53, 0], [-0.53, 5.53, 0], [0, 0, 4.97]]}, {"site": "P", "mean": 3.87, "tensor": [[3.96, -0.37, 0], [0.37, 3.96, 0], [0, 0, 3.7]]}, {"site": "O1", "mean": -1.73, "tensor": [[-1.28, 0.08, 0], [-0.08, -1.28, 0], [0, 0, -2.64]]}, {"site": "O2", "mean": -2.07, "tensor": [[-1.5, -0.11, -0.17], [-0.14, -2.94, 1.11], [-0.17, 0.95, -1.76]]}]}, "ground_state": {"method": "r²SCAN", "program": "dft", "energy_above_hull_meV_per_atom": 51, "magnetic_order": "none"}, "run_times": {"this_property": ["HSE06 single point (13 atoms, 18 k-points): 6 s on 16 vCPUs (AMD EPYC).", "HSE06 DFPT permittivity and Born charges with their ground state (13 atoms, 18 k-points, further k-points of its own for the field's response): 26 s on 16 vCPUs (AMD EPYC).", "Together these used 8.5 vCPU-minutes."]}}